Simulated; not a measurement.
{"formula": "Mn3Fe2Nb(PO4)6", "space_group": "P1", "property": "relaxed structure and formation energy", "method": {"name": "r²SCAN+U (U = 1.7 eV on Mn and 2.5 eV on Fe)", "program": "dft", "known_error": "On oxides and halides with a U in our tests, it missed measured formation enthalpies by 0.03 eV per atom and volumes by 1% on average. Its competing phases and elements may have used any of our builds. Put on one zero, their energies agreed within 0.13 meV per atom in nine of ten, but about one magnetic run in fifty ended in another state."}, "notes": ["A learned potential took the relaxation's first steps, and DFT finished it. No distortion of lower symmetry was looked for, except any that an order of spins or orbitals brings, so the crystal may be unstable against one.", "The hull is built from a list of measured and predicted phases of these elements, in the same method. Most of those were relaxed by a learned potential and then loosely by DFT, which in a few left the potential's cell as it was.", "The energies of the metals with a U, and of O₂, F₂ and Cl₂, each have a shift that is fitted to measured formation enthalpies.", "A label such as Mn1 counts that element's sites, in the structure's order.", "Its gap is called direct or indirect in the zone of the magnetic cell, which is twice as large as the crystal's primitive cell and folds its bands.", "In our tests on oxides, the gap in r²SCAN with a U missed measured ones by 0.5 eV on average, and was about as often too wide as too narrow.", "r²SCAN+U can choose the wrong magnetic order, or give one to a crystal that really has none.", "With a U, an order of the d orbitals can distort a crystal far more than it really does."], "caution": "Some of these results are doubtful; see the notes after them.", "values": {"formation_energy_eV_per_atom": -2.353, "energy_above_hull_meV_per_atom": 65, "band_gap_eV": 0.79, "gap_is_direct": true, "least_direct_gap_eV": 0.79, "density_g_per_cm3": 3.48, "volume_Å3_per_atom": 12.45, "magnetic_order": "antiferromagnetic", "kind_of_order_is_decided_in_this_method": true, "net_moment_μB_per_formula_unit": 0.0, "dimensions_of_bonding": 3, "is_polar": true, "nearest_neighbours_Å": {"P–O": 1.49, "Mn–O": 1.88, "Nb–O": 1.9, "Fe–O": 2.0}, "neighbours": {"Mn1": "6 O at 1.90 to 2.30 Å [MnO₆ octahedron, uneven bonds, angles 76 to 101°]", "Mn2": "6 O (5 at 1.89 to 2.08 and 1 at 2.53 Å) [MnO₆ octahedron, uneven bonds, angles 74 to 107°]", "Mn3": "6 O (5 at 1.88 to 2.00 and 1 at 2.28 Å) [MnO₆ octahedron, uneven bonds, angles 77 to 98°]", "Fe1": "6 O (5 at 2.00 to 2.28 and 1 at 2.75 Å) [1 more O at 3.27 Å]", "Fe2": "6 O at 2.02 to 2.32 Å", "Nb": "6 O at 1.90 to 2.09 Å [NbO₆ octahedron, angles 78 to 97°]", "P1, P2, P3, P4, P5 and P6": "4 O at 1.49 to 1.60 Å", "O1, O2, O3, O4, O5, O15, O16, O17 and O24": "1 P at 1.49 to 1.52 Å and 1 Mn at 1.88 to 2.08 Å (P–O–Mn 144 to 158°)", "O6, O11 and O18": "1 P at 1.51 to 1.53 Å, 1 Fe at 2.00 to 2.04 Å (P–O–Fe 143 to 152°) and 1 Mn at 2.28 to 2.53 Å", "O7, O8, O9, O10, O19 and O20": "1 P at 1.54 to 1.55 Å, 1 Mn at 1.93 to 1.98 Å and 1 Fe at 2.19 to 2.32 Å", "O12, O13 and O14": "1 P at 1.55 to 1.58 Å and 1 Nb at 1.90 to 1.95 Å (P–O–Nb 155 to 164°)", "O21": "1 P at 1.56 Å, 1 Nb at 1.97 Å (P–O–Nb 141°) and 1 Fe at 2.75 Å", "O22 and O23": "1 P at 1.60 Å, 1 Nb at 2.01 to 2.09 Å and 1 Fe at 2.12 to 2.28 Å"}, "shortest_distances_of_other_pairs_Å": {"Mn–Fe": 2.93, "Fe–Nb": 3.15}, "lowest_mixture_of_other_formulas": [{"formula": "FePO4", "space_group": "P-1", "share_of_atoms": 0.333, "formation_energy_eV_per_atom": -2.197, "structure_is_from": "the Materials Project"}, {"formula": "Mn2P2O7", "space_group": "C2/m", "share_of_atoms": 0.306, "formation_energy_eV_per_atom": -2.459}, {"formula": "NbO(PO4)", "space_group": "P2_1/c", "share_of_atoms": 0.194, "formation_energy_eV_per_atom": -2.8, "structure_is_from": "the Materials Project"}, {"formula": "MnPO4", "space_group": "P2_1/c", "share_of_atoms": 0.167, "formation_energy_eV_per_atom": -2.34, "structure_is_by_analogy": true}], "energy_above_that_mixture_meV_per_atom": 65}, "structure": {"cell": {"a": 8.238, "b": 8.514, "c": 8.633, "alpha": 60.82, "beta": 62.09, "gamma": 89.42}, "sites": [["Mn", "1a", 0, 0, 0], ["Mn", "1a", 0.1359, 0.6974, 0.5899], ["Mn", "1a", 0.5053, 0.4986, 0.9981], ["Fe", "1a", 0.0858, 0.378, 0.2552], ["Fe", "1a", 0.5721, 0.851, 0.2904], ["Nb", "1a", 0.6398, 0.211, 0.5767], ["P", "1a", 0.2921, 0.3951, 0.504], ["P", "1a", 0.317, 0.8092, 0.788], ["P", "1a", 0.3285, 0.1098, 0.074], ["P", "1a", 0.8146, 0.8793, 0.8067], ["P", "1a", 0.8187, 0.6064, 0.501], ["P", "1a", 0.8256, 0.3082, 0.0838], ["O", "1a", 0.0029, 0.4599, 0.8916], ["O", "1a", 0.0135, 0.6678, 0.4638], ["O", "1a", 0.126, 0.247, 0.7119], ["O", "1a", 0.1401, 0.0397, 0.107], ["O", "1a", 0.1425, 0.855, 0.9058], ["O", "1a", 0.2742, 0.4175, 0.3264], ["O", "1a", 0.3131, 0.6186, 0.9536], ["O", "1a", 0.3152, 0.2786, 0.0975], ["O", "1a", 0.3303, 0.5883, 0.4761], ["O", "1a", 0.3325, 0.7979, 0.6092], ["O", "1a", 0.3804, 0.962, 0.2192], ["O", "1a", 0.4829, 0.3412, 0.48], ["O", "1a", 0.4908, 0.1789, 0.8432], ["O", "1a", 0.4994, 0.9677, 0.6732], ["O", "1a", 0.6303, 0.7305, 0.923], ["O", "1a", 0.6368, 0.351, 0.117], ["O", "1a", 0.6545, 0.5326, 0.7176], ["O", "1a", 0.7833, 0.7581, 0.338], ["O", "1a", 0.8072, 0.1153, 0.1086], ["O", "1a", 0.8084, 0.9013, 0.9765], ["O", "1a", 0.8153, 0.0748, 0.6454], ["O", "1a", 0.8344, 0.4402, 0.4615], ["O", "1a", 0.8384, 0.2758, 0.2761], ["O", "1a", 0.9925, 0.8439, 0.6769]], "relaxed_in": "r²SCAN+U (U = 1.7 eV on Mn and 2.5 eV on Fe)", "before_relaxation": {"source": "a calculated one from the Materials Project", "space_group": "R3", "cell": {"a": 8.744, "c": 21.043}, "sites": [["Mn", "3a", 0, 0, 0], ["Mn", "3a", 0, 0, 0.211], ["Mn", "3a", 0, 0, 0.4978], ["Fe", "3a", 0, 0, 0.3548], ["Fe", "3a", 0, 0, 0.8598], ["Nb", "3a", 0, 0, 0.7119], ["P", "9b", 0.0002, 0.2974, 0.6024], ["P", "9b", 0.0057, 0.7109, 0.1049], ["O", "9b", 0.0011, 0.7995, 0.166], ["O", "9b", 0.0017, 0.8015, 0.0435], ["O", "9b", 0.0094, 0.1927, 0.6623], ["O", "9b", 0.014, 0.831, 0.7759], ["O", "9b", 0.0211, 0.1883, 0.281], ["O", "9b", 0.1336, 0.4667, 0.2094], ["O", "9b", 0.1681, 0.4834, 0.5981], ["O", "9b", 0.1678, 0.6832, 0.0974]]}}, "notes_on_the_results": {"notes": ["The crystal's relaxation began in space group R3 with 36 atoms in the primitive cell, and didn't keep that symmetry.", "Through its 6 O, each Mn shares a face with 1 Fe, and corners with 6 P. Through its 6 O, Fe1 shares faces with 1 Mn and 1 Nb, and corners with 6 P. Through its 6 O, Fe2 shares faces with 2 Mn, and corners with 6 P. Through its 6 O, Nb shares a face with 1 Fe, and corners with 6 P. Through its 4 O, each P shares corners with 3 Mn, 2 Fe and 1 Nb.", "The formation energy is relative to Mn's fitted energy, Fe's fitted energy, bcc Nb, black P (measured enthalpies usually start from red P or else from white P, which lies higher) and O₂'s fitted energy.", "The FePO₄ in the mixture lies 17 meV per atom below a measured form, which is in space group P3_121 (COD 1518115).", "No other structure of this formula was found to lie lower.", "Occupations of the d shells' natural orbitals, out of 1 for each spin, with U = 2.5 eV on Fe and 1.7 eV on Mn: Mn3, majority 1.00, 0.99 × 2, 0.98, 0.39 and minority 0.22, 0.14, 0.09, 0.07, 0.06; Mn2, majority 1.00, 0.99 × 3, 0.40 and minority 0.23, 0.12, 0.09, 0.07, 0.06; Mn1, majority 0.99 × 3, 0.98, 0.40 and minority 0.22, 0.14, 0.08, 0.06 × 2; Fe2, majority 1.00 × 3, 0.99 × 2 and minority 0.98, 0.11, 0.05, 0.03 × 2. Other sites are left out.", "The electrons with a U may settle in several states, and this is the lowest that a search found in this cell. The orbitals with a U have less symmetry than the starting structure, and the atoms were free to follow."]}, "run_times": {"relaxation_and_ground_state": ["The learned potential PET-OMat, first guess at the structure, which DFT may not use (36 atoms): 18 s on 4 vCPUs (AMD EPYC).", "r²SCAN+U single point, 2 runs (36 atoms, 3×3×3 k-mesh, spin-polarised): 60 s to 3.1 min each on 16 vCPUs (AMD EPYC).", "r²SCAN+U search for the lowest filling of the orbitals, 2 runs (36 atoms, spin-polarised, light settings): 9.8 min (8 k-points) and 26 min (9 k-points) on 4 vCPUs (AMD EPYC).", "r²SCAN+U search for the lowest filling of the orbitals (72 atoms, 4 k-points, spin-polarised, light settings): 1.8 min on 16 vCPUs (AMD EPYC).", "r²SCAN+U single point, 65 runs (spin-polarised): from 21 s (72 atoms, 8 k-points, light settings) to 5.8 min (72 atoms, 72 k-points) on 16 vCPUs (AMD EPYC), summing to 75 min.", "r²SCAN+U relaxation, 2 runs (36 atoms, spin-polarised): 3.1 min (48 k-points, 10 steps) and 5.2 min (50 k-points, 17 steps) on 16 vCPUs (AMD EPYC).", "r²SCAN+U single point with band energies, 2 runs (72 atoms, 72 k-points, spin-polarised): 5.2 min (bands at 37 k-points) and 8.0 min (bands at 114 k-points) on 16 vCPUs (AMD EPYC).", "Together these used 30 vCPU-hours."]}}